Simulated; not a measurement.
{"formula": "BaZnP2O7", "space_group": "P-1", "property": "relaxed structure and ground state", "method": {"name": "revPBE", "program": "dft", "in_general": "The crystal is relaxed with density functional theory in a plane-wave PAW code, using revPBE, a GGA functional, with spin. DFT starts from a learned potential's guess (PET-MAD or PET-OMat) where that lies near the starting structure, and from the starting structure too where the guess goes far. A few collinear magnetic orders are tried wherever a moment survives, and the relaxation keeps the starting symmetry unless such an order lowers it. All this is at 0 K, for perfectly ordered crystals, without zero-point energy, spin–orbit coupling, a Hubbard U or long-range dispersion forces."}, "values": {"volume_Å3_per_atom": 14.82, "density_g_per_cm3": 3.84, "formation_energy_eV_per_atom": -2.247, "band_gap_eV": 4.43, "least_direct_gap_eV": 4.43, "magnetic_order": "none"}, "structure": {"cell": {"a": 5.505, "b": 7.916, "c": 7.742, "alpha": 102.64, "beta": 96.23, "gamma": 93.43}, "sites": [["Ba", "2i", 0.2023, 0.2907, 0.436], ["Zn", "2i", 0.2262, 0.1045, 0.8779], ["P", "2i", 0.2912, 0.7645, 0.2744], ["P", "2i", 0.3012, 0.7036, 0.8874], ["O", "2i", 0.0647, 0.8725, 0.2912], ["O", "2i", 0.1374, 0.8573, 0.8817], ["O", "2i", 0.2114, 0.5497, 0.7358], ["O", "2i", 0.2609, 0.6429, 0.0718], ["O", "2i", 0.3022, 0.6435, 0.4031], ["O", "2i", 0.4217, 0.2366, 0.1021], ["O", "2i", 0.4668, 0.1173, 0.6995]], "relaxed_in": "revPBE", "starting_structure": "a measured one from the Crystallography Open Database", "before_relaxation": {"space_group": "P-1", "cell": {"a": 5.316, "b": 7.309, "c": 7.579, "alpha": 102.68, "beta": 92.13, "gamma": 94.08}, "sites": [["Ba", "2i", 0.2067, 0.2754, 0.4304], ["Zn", "2i", 0.204, 0.1113, 0.8931], ["P", "2i", 0.2926, 0.7691, 0.2865], ["P", "2i", 0.2939, 0.6866, 0.9006], ["O", "2i", 0.0631, 0.8865, 0.2984], ["O", "2i", 0.1105, 0.8422, 0.9039], ["O", "2i", 0.219, 0.516, 0.7547], ["O", "2i", 0.2679, 0.6269, 0.0913], ["O", "2i", 0.2895, 0.652, 0.4279], ["O", "2i", 0.4336, 0.2314, 0.1021], ["O", "2i", 0.4628, 0.107, 0.7022]]}}, "measured": ["Measured at an unlisted temperature: a = 5.316 Å, b = 7.309 Å, c = 7.579 Å, α = 102.68°, β = 92.13° and γ = 94.08° (Zhurnal Neorganicheskoi Khimii 36, 847, 1991; COD 1535769). The relaxed volume is 13.9% larger. In the measured cell, the relaxed fractional coordinates put the farthest atom 0.32 Å from its measured place."], "notes_on_the_results": {"notes": ["Relaxed BaZnP₂O₇: space group P-1, 22 atoms in the primitive cell, 14.82 Å³ per atom, 3.84 g/cm³", "Neighbours: Ba has 10 O at 2.73 to 3.27 Å [2 more O at 3.81 to 3.87 Å]. Zn has 4 O (1 at 1.98, 2 at 2.00 and 1 at 2.03 Å) [ZnO₄, with angles of 94 to 140°]. P1 and P2 have 4 O at 1.51 to 1.64 Å. O1 has 1 P at 1.55 Å, 1 Zn at 2.00 Å (P–O–Zn 134°) and 2 Ba at 3.15 and 3.27 Å. O2, O6 and O7 have 1 P at 1.55 to 1.56 Å, 1 Zn at 1.98 to 2.03 Å (P–O–Zn 122 to 131°) and 1 Ba at 2.90 to 3.00 Å. O3 has 1 P at 1.51 Å and 2 Ba at 2.73 and 3.00 Å. O4 has 2 P at 1.64 Å (128° apart). O5 has 1 P at 1.53 Å and 3 Ba (1 at 2.84, 1 at 2.89 and 1 at 3.19 Å). The shortest Ba–P distance is 3.49 Å, Zn–Zn 3.80 Å and Ba–Zn 3.98 Å.", "Formation energy: −2.247 eV per atom, from bcc Ba (space group Im-3m), hcp Zn (space group P6_3/mmc), black P (space group Cmce; measured enthalpies usually start from red P or else from white P, which lies higher) and O₂ molecules.", "Magnetism: no moments survive from a start with parallel spins.", "Band gap (revPBE): 4.43 eV, direct, at Γ."]}, "run_times": {"this_calculation": ["The learned potential PET-MAD, first guess at the structure, which DFT may not use (22 atoms): 26 s on 4 vCPUs (Intel Xeon).", "revPBE single point (22 atoms, 36 k-points, spin-polarised): 28 s on 4 vCPUs (AMD EPYC).", "revPBE single point (22 atoms, 140 k-points): 11 s on 16 vCPUs (AMD EPYC).", "revPBE relaxation, 2 runs (22 atoms, 36 k-points): 7 s (2 steps) and 12 s (12 steps) on 16 vCPUs.", "revPBE single point with band energies (22 atoms, 36 k-points, bands at 128 k-points): 10 s on 16 vCPUs (AMD EPYC).", "revPBE single point with band energies (22 atoms, 36 k-points, bands at 7 k-points): 8 s on 4 vCPUs (AMD EPYC).", "Together these used 15 vCPU-minutes."]}}